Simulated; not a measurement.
{"formula": "CrAlP", "space_group": "I4mm", "property": "band gap under pressure", "method": {"name": "r²SCAN, from cells of slightly less and more volume with the shape and atoms relaxed, at 0 K", "program": "dft", "known_error": "In our tests of r²SCAN on nine mostly stiff crystals without moments, the gap's dE/d ln V was on average 1.0 eV from the measured one and its dE/dP 7 meV per GPa, though a soft crystal's error per GPa can be many times that."}, "notes": ["The remaining notes are on the crystal's structure and ground state.", "r²SCAN puts the magnetic metals Cr, Fe and Co too low in energy beside many of their compounds, so one that has been made can seem unstable, most of all where that element is among its competing phases."], "caution": "Some of these results are doubtful; see the notes after them.", "structure": {"cell": {"a": 3.032, "c": 7.942}, "sites": [["Cr", "2a", 0, 0, 0], ["Al", "2a", 0, 0, 0.3156], ["P", "2a", 0, 0, 0.6308]], "relaxed_in": "r²SCAN", "starting_structure": "a calculated one from the Alexandria database"}, "values": {"gap_slope_with_pressure_meV_per_GPa": 1.0, "gap_slope_with_log_volume_eV": -0.16, "least_direct_gap_slope_with_log_volume_eV": -0.85, "hydrostatic_bulk_modulus_GPa": 164}, "ground_state": {"method": "r²SCAN", "program": "dft", "energy_above_hull_meV_per_atom": 208, "band_gap_eV": 0.14, "magnetic_order": "none"}, "notes_on_the_results": {"notes": ["With 1% less and more volume (steps of 0.01 in ln V), and the shape and atoms relaxed, the pressure changes by +1.68 and −1.61 GPa, which is a bulk modulus of 164 GPa. Each 1% of volume changes a by 0.25% and c by 0.50%.", "The r²SCAN gap changes by +1 meV when squeezed and by −2 meV when stretched, so dE/d ln V is −0.16 eV and dE/dP is 1.0 meV per GPa.", "The least direct gap changes by +8 meV when squeezed and by −9 meV when stretched, so its dE/d ln V is −0.85 eV and its dE/dP is 5.2 meV per GPa.", "A slope of under 1 eV in the volume is within the method's error, so even its sign is unsure.", "The remaining notes are on the crystal's structure and ground state.", "In r²SCAN, a gap as narrow as this crystal's is often half the real one, or less."]}, "run_times": {"this_property": ["r²SCAN relaxation in a fixed cell, 5 runs (3 atoms, 972 k-points): from 11 s (1 step) to 16 s (3 steps) on 4 vCPUs (Intel Xeon), summing to 63 s.", "r²SCAN single point with band energies, 3 runs (3 atoms, 576 k-points, bands at 287 k-points): 8 s each on 4 vCPUs (Intel Xeon), summing to 24 s.", "Together these used 5.8 vCPU-minutes."]}}